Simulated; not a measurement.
{"formula": "Cs6Ni5F16", "space_group": "Cmce", "property": "band gap", "method": {"name": "HSE06, without phonons or spin–orbit coupling", "program": "dft", "known_error": "In our tests on 44 magnetic insulators of 3d metals, HSE06 missed the measured gap, mostly an edge of absorption, by 0.7 eV on average, and was usually too wide."}, "notes": ["Excitations within a partly filled d shell can absorb light far below this gap.", "Coordinates of k are in the reciprocal axes of the conventional cell.", "The remaining notes are on the crystal's structure and ground state.", "r²SCAN+U can choose the wrong magnetic order, or give one to a crystal that really has none."], "structure": {"cell": {"a": 6.186, "b": 14.548, "c": 21.438}, "sites": [["Cs", "8f", 0, 0.0753, 0.322], ["Cs", "8f", 0, 0.1273, 0.8366], ["Cs", "8f", 0, 0.1473, 0.5202], ["Ni", "4a", 0, 0, 0], ["Ni", "8f", 0, 0.1206, 0.0915], ["Ni", "8f", 0, 0.2379, 0.1886], ["F", "8e", 0.25, 0.2339, 0.25], ["F", "8f", 0, 0.0955, 0.1832], ["F", "8f", 0, 0.129, 0.6843], ["F", "8f", 0, 0.139, 0.998], ["F", "16g", 0.2121, 0.2184, 0.1146], ["F", "16g", 0.2147, 0.0204, 0.0687]], "relaxed_in": "r²SCAN+U (U = 2.4 eV on Ni)", "starting_structure": "a calculated one from the Materials Cloud three-dimensional crystals database, as copied in the data set Massive Atomic Diversity"}, "values": {"band_gap_eV": 6.2, "gap_type": "indirect, but nearly direct", "valence_top_at": "Γ", "conduction_bottom_at": "zone-boundary point k = (0.5, 0.5, 0.5)", "least_direct_gap_eV": 6.21, "least_direct_gap_at": "zone-boundary point k = (0, 1, 0)", "sizes_of_the_largest_moments_within_atomic_spheres_μB": {"Ni": 1.75}}, "ground_state": {"method": "r²SCAN+U", "program": "dft", "energy_above_hull_meV_per_atom": 3, "band_gap_eV": 5.03, "magnetic_order": "antiferromagnetic"}, "run_times": {"this_property": ["HSE06 single point with band energies (54 atoms, 9 k-points, bands at 3 k-points, spin-polarised): 2.5 min on 32 vCPUs (Intel Xeon)."]}}